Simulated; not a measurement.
{"guest": "F", "face": "CoSi₂(111)", "about": "F on the face and between the atoms under it. That bears on whether it gathers at the face of a growing film of CoSi2, or is buried in it. The face was cut from the crystal with a = 5.35 Å, with Si outermost. ", "coverage": "5 F atoms in the cell, or 10.1 on each nm². One goes under the face while the others stay on their sites.", "method": "Plane-wave PAW DFT in VASP 6.6.1, with its usual datasets at 450 eV. rev-vdW-DF2 made the structures, from the proposals of the learned potential PET-MAD. RPBE, BEEF-vdW and r²SCAN+rVV10 are single points on those, with all lengths scaled to each one's own lattice. The face is an ideal one, in a small cell with no other defect, and energies are electronic unless they say otherwise. The slab is Co16Si32, 10.7 Å thick with its lowest 12 atoms held, in a cell of 0.50 nm² by 24.3 Å. Its k-mesh is 3×3 for structures and 5×5 for energies, which are extrapolated from a Gaussian smearing of 0.2 eV, and have a dipole correction. The slab's runs have no spin, and each state was tested for a magnet from one start in rev-vdW-DF2. Against rev-vdW-DF2's, lengths are +0.7% in RPBE, +0.2% in BEEF-vdW, -0.7% in r²SCAN+rVV10. A depth is measured from the surface that a ball of radius 4 Å traces as it rolls over the film's nuclei. An atom is on the face where that is negative, shallow down to 2.58 Å, and deep from there to 5.16 Å.", "search": "PET-MAD relaxed 64 layers on the lone atom's sites, and DFT 3 of them. The layer is the lowest whose atoms all stay apart and on the face. The atom that goes under is PET-MAD's most weakly bound, among those whose removal moves no other by over 0.9 Å, if there are any. PET-MAD relaxed 480 starts of that atom, on the face and under it, and found 80 minima that leave the other atoms on their sites. DFT relaxed the lowest few of each zone, and also started in up to three shallow holes where PET-MAD has no minimum. A zone's state is the lowest that ended there. Any structure in which whole planes of the film had slid was set aside, even if lower, since these values are for the unfaulted film. PET-MAD then tried 96 bands between near minima, and 48 pushes of the atom. A top is the highest saddle that DFT converged on the lowest route that was found between two states, and was followed down on both sides. A route may begin at any site on the face whose depth is less than −0.8 Å, since moves along the face are taken to be easier. A lower state or route may exist, and a hop this near the face needn't have the bulk's barrier. Last, as a test, each buried state with a film atom over 0.6 Å off its clean site was shaken at random, by about 0.08 Å an atom, and relaxed again. One such shake can miss an unstable state.", "known_errors": ["Our check against measurements, mostly quoted ones, had only lone atoms in pure metals, with no halogen and only two on a lattice site. It added the interstitials' zero-point energies. For the deepest H's energy against the enthalpy of solution in the bulk, in 14 cases (H), rev-vdW-DF2 was off by a mean 0.11 eV (24% of their mean size), and by 21% in the changes between them, which met our mark. The first figure is 42% in RPBE, 52% in BEEF-vdW and 23% in r²SCAN+rVV10. For the face's state against the deepest, beside the enthalpy of segregation, in 15 cases (C, S, Si and H), rev-vdW-DF2 was off by a mean 0.29 eV (23% of their mean size), and by 56% in the changes between them, which missed our mark. The first figure is 25% in RPBE, 25% in BEEF-vdW and 30% in r²SCAN+rVV10. Those on a lattice site were off by 0.70 eV (50%) and 0.75 eV (79%), against measurements that we had marked beforehand as weak.", "For the barriers against measured ones, most of which are of diffusion in the bulk and were set beside the inner hop's, in 15 cases (C, H, N and O), rev-vdW-DF2 was off by a mean 0.24 eV (18% of their mean size), and by 34% in the changes between them, which missed our mark. The first figure is 17% in RPBE, 19% in BEEF-vdW and 19% in r²SCAN+rVV10.", "In random samples, the differences between a case's states and tops moved by a mean 0.01 eV (1% of their mean size) and at most 0.10 eV, in 174 cases, with two more k-points each way in rev-vdW-DF2. Lone atoms' formation energies then moved by a mean 0.01 eV (1% of their mean size) and at most 0.14 eV, in 171 cases. The Bader charges' grid wasn't tested.", "Our DFT code, a second code with its own datasets, differed on the energies between states and tops by a mean 0.02 eV (1% of their mean size) and at most 0.14 eV, in 122 cases, and in r²SCAN+rVV10 by a mean 0.02 eV (1% of their mean size) and at most 0.15 eV, in 122 cases. It didn't repeat the formation energies.", "On lattice sites, a larger slab moved those differences in rev-vdW-DF2 by a mean 0.11 eV (13% of their mean size) and at most 0.53 eV, in 18 cases, and the formation energies by a mean 0.09 eV (5% of their mean size) and at most 0.59 eV, in 20 cases.", "Between the atoms, a larger slab moved those differences in rev-vdW-DF2 by a mean 0.08 eV (4% of their mean size) and at most 0.37 eV, in 9 cases, and the formation energies by a mean 0.05 eV (4% of their mean size) and at most 0.20 eV, in 9 cases.", "With three times the starts, on the same potential, 1 of 119 states and 1 of 15 tops were new or over 0.05 eV lower."], "states": {"on the face": {"mean_formation_energy_eV": {"from": "HF less ½ H2, in the gas", "rev-vdW-DF2": -1.16, "RPBE": -0.94, "BEEF-vdW": -1.15, "r²SCAN+rVV10": -1.3, "range": "0.36 eV, 32% of their mean size", "signs": "agree"}, "in_rev-vdW-DF2": {"depth_Å": -1.62, "height_over_the_clean_face's_outermost_atoms_Å": 1.59, "nearest_neighbours_Å": {"Si": [1.62]}, "nearest_other_guest_Å": 2.85, "bader_charge_e": -0.8, "largest_move_of_a_film_atom_Å": 1.05, "strain_energy_of_the_film_without_its_guests_on_the_structures_mesh_eV": 1.53, "wavenumbers_cm-1": "18 96 642"}}, "shallow": {"in_rev-vdW-DF2": {"depth_Å": 1.81, "height_over_the_clean_face's_outermost_atoms_Å": -2.23, "nearest_neighbours_Å": {"Si": [1.77, 1.99], "Co": [1.97]}, "nearest_other_guest_Å": 4.5, "bader_charge_e": -0.93, "largest_move_of_a_film_atom_Å": 1.37, "strain_energy_of_the_film_without_its_guests_on_the_structures_mesh_eV": 3.84, "wavenumbers_cm-1": "177 307 466", "it_and_its_neighbours_Å": "F 0.00 0.00 -2.23; Si 0.20 1.74 -2.52; Co 0.12 -1.09 -3.87; Si 0.25 -0.58 -0.34; F 0.27 2.92 1.64; F -1.76 0.76 1.84; F 0.18 -3.29 1.77; F -3.60 -1.22 2.24"}}, "deep": {"in_rev-vdW-DF2": {"depth_Å": 3.02, "height_over_the_clean_face's_outermost_atoms_Å": -3.37, "nearest_neighbours_Å": {"Si": [1.82, 1.86], "Co": [1.97]}, "nearest_other_guest_Å": 5.1, "bader_charge_e": -0.95, "largest_move_of_a_film_atom_Å": 1.15, "strain_energy_of_the_film_without_its_guests_on_the_structures_mesh_eV": 3.83, "wavenumbers_cm-1": "201 355 431", "it_and_its_neighbours_Å": "F 0.00 0.00 -3.37; Si 0.77 1.50 -2.70; Si -1.38 0.18 -4.60; Co 1.03 -1.68 -3.37; F 3.31 -0.82 1.36; F 1.16 -3.02 1.76; F -0.99 -0.15 1.64; F 3.11 1.55 2.02"}}}, "barriers": {"rates": "By transition-state theory for one atom, at kT/h over the highest in free energy of the top and the two states, with no tunnelling or count of equivalent paths. Only that atom vibrates, harmonically and as in rev-vdW-DF2, with modes under 50 cm⁻¹ raised to that. At a top it has the two modes across its own motion.", "°C": [200, 300, 400], "from the face to the shallow state": "Unknown, which doesn't show that it's high. The search hadn't ended after 170 DFT calculations.", "from the shallow state to the deep state": {"route": "PET-MAD's route has 4 saddles, of which DFT tried the highest 4. DFT tried the tops of 2 routes.", "inward": {"barrier_eV": {"rev-vdW-DF2": 0.5, "RPBE": 0.51, "BEEF-vdW": 0.49, "r²SCAN+rVV10": 0.58, "range": "0.09 eV, 17% of their mean size"}, "rev-vdW-DF2_zero_point_change_to_the_top_eV": -0.01, "rev-vdW-DF2_prefactor_at_300_°C_per_s": "4.5e+12", "log10_rate_constant_per_s": {"rev-vdW-DF2": [7.4, 8.4, 9.0], "RPBE": [7.4, 8.3, 9.0], "BEEF-vdW": [7.5, 8.4, 9.0], "r²SCAN+rVV10": [6.6, 7.7, 8.4], "range": [0.9, 0.7, 0.6]}}, "outward": {"barrier_eV": {"rev-vdW-DF2": 0.46, "RPBE": 0.45, "BEEF-vdW": 0.45, "r²SCAN+rVV10": 0.61, "range": "0.16 eV, 32% of their mean size"}, "rev-vdW-DF2_zero_point_change_to_the_top_eV": -0.01, "rev-vdW-DF2_prefactor_at_300_°C_per_s": "5.3e+12", "log10_rate_constant_per_s": {"rev-vdW-DF2": [7.9, 8.8, 9.4], "RPBE": [8.1, 8.9, 9.5], "BEEF-vdW": [8.1, 8.9, 9.5], "r²SCAN+rVV10": [6.4, 7.5, 8.3], "range": [1.7, 1.4, 1.2]}}, "top_in_rev-vdW-DF2": {"depth_Å": 2.33, "height_over_the_clean_face's_outermost_atoms_Å": -2.71, "nearest_neighbours_Å": {"Si": [1.7], "Co": [2.04]}, "nearest_other_guest_Å": 4.62, "bader_charge_e": -0.92, "largest_move_of_a_film_atom_Å": 1.25, "strain_energy_of_the_film_without_its_guests_on_the_structures_mesh_eV": 3.87, "wavenumbers_cm-1": "263 512"}, "minima_on_its_two_sides_in_rev-vdW-DF2": {"outer": {"is": "shallow", "depth_Å": 1.76, "eV_against_the_top_on_the_structures_mesh": -0.55}, "inner": {"is": "deep", "depth_Å": 2.89, "eV_against_the_top_on_the_structures_mesh": -0.38}}}}, "doubts": ["Some of these results are doubtful; see the notes after them."], "notes_on_the_results": {"doubts": ["The shallow state has a whole plane of the film shifted sideways by 0.3 Å, so its energy may depend on the slab's size.", "The shallow state isn't the lowest that was found. A structure with one of the film's atoms moved by over 1.5 Å lies 0.30 eV lower, in rev-vdW-DF2 on the structures' mesh, and such structures weren't sought for themselves."]}, "run_times": ["rev-vdW-DF2 single points on a crystal at several volumes in VASP (3 atoms): 390 s on 16 vCPUs (AMD EPYC).", "RPBE single points on a crystal at several volumes in VASP (3 atoms): 37 s on 16 vCPUs (AMD EPYC).", "BEEF-vdW single points on a crystal at several volumes in VASP (3 atoms): 445 s on 16 vCPUs (AMD EPYC).", "r²SCAN+rVV10 single points on a crystal at several volumes in VASP (3 atoms): 148 s on 16 vCPUs (AMD EPYC).", "a search with the learned potential PET-MAD, 8 runs (48 to 53 atoms): 20 to 5,205 s each on 16 vCPUs (AMD EPYC, Intel Xeon).", "rev-vdW-DF2 relaxation of a slab in VASP, with the learned potential PET-MAD choosing the steps, 20 runs (48 to 53 atoms): 256 to 926 s each on 16 vCPUs (AMD EPYC, Intel Xeon).", "rev-vdW-DF2 single point on a slab in VASP, with Bader's charges by critic2, 9 runs (48 to 53 atoms): 326 to 951 s each on 16 vCPUs (AMD EPYC, Intel Xeon).", "RPBE, BEEF-vdW and r²SCAN+rVV10 single points on a slab in VASP, 5 runs (48 to 53 atoms): 1,610 to 2,897 s each on 16 vCPUs (AMD EPYC).", "rev-vdW-DF2 test for spin in VASP (48 atoms): 543 s on 16 vCPUs (Intel Xeon).", "rev-vdW-DF2 test for spin, force constants of a guest, and single point without it in VASP, 4 runs (53 atoms): 761 to 1,166 s each on 16 vCPUs (AMD EPYC, Intel Xeon).", "rev-vdW-DF2 search for a saddle in VASP, with the learned potential PET-MAD choosing the steps, 6 runs (53 atoms): 648 to 792 s each on 16 vCPUs (AMD EPYC, Intel Xeon).", "rev-vdW-DF2 relaxations from a saddle's two sides in VASP, with the learned potential PET-MAD choosing the steps, 2 runs (53 atoms): 1,138 to 2,233 s each on 16 vCPUs (AMD EPYC).", "rev-vdW-DF2 band between two minima in VASP, with the learned potential PET-MAD choosing the steps (53 atoms): 10,140 s on 32 vCPUs (AMD EPYC).", "rev-vdW-DF2 relaxation of a molecule, and its single points in four functionals, in VASP, 2 runs (2 atoms): 132 to 278 s each on 16 vCPUs (AMD EPYC, Intel Xeon)."]}